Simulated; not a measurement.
{"title": "GaCl leaving (*N)₂(*NH)GaCl, on bare GaN(10-10) (after 1 HCl)", "sort": "desorption of a product", "process": "chemical etching, by neutral molecules or atoms in a vacuum, with no ions, light or solvent", "equation": "(*N)₂(*NH)GaCl → the surface without it + GaCl(g)", "notation": "A star marks an atom that is bound to the rest of the solid, a dot a dangling bond, and (g) one molecule or atom in the gas.", "surface": "bare GaN(10-10). The surface had already been through *Ga + *N + HCl(g) → *Ga–Cl + *N–H. Each earlier step gave the lowest such product that a search found, whatever its barrier.", "series": [{"series": "A surface atom desorbs with its end groups (the earlier steps: 1 × HCl on one cation; what leaves with it: Cl)", "what_changes": "the surface and its site", "here": "bare GaN(10-10); Ga"}, {"series": "A surface atom desorbs with its end groups (the surface: bare GaN(10-10); the earlier steps: 1 × HX on one Ga; what leaves with it: X; the atom: Ga)", "what_changes": "the halogen X", "here": "Cl"}], "method": {"slab": "The slab was cut from the bulk crystal, with 4 bilayers and a bare, relaxed back. The lowest 2 are held. For this record DFT relaxed all but the 48 held atoms of the slab's 98 (Ga₄₈N₄₈HCl), in a periodic cell of 10.85 by 10.35 Å at 118° (0.99 nm²) that is 25 Å high. The cell's sides and the held atoms' places were set beforehand, with our DFT code, another plane-wave PAW code.", "dft": "Plane-wave PAW DFT in VASP 6.6.1, with a cutoff of 500 eV, the Γ point alone, Gaussian smearing of 0.01 eV and a dipole correction. Each gas is one molecule in a box, at the same cutoff. The PAW datasets are VASP's Cl_h, Ga_d, H_GW and N_GW_new, whose projectors are applied in real space on slabs. Structures were converged on r²SCAN+rVV10's own forces, to 0.03 eV/Å unless a doubt says otherwise, by our optimiser, in which a learned potential only chooses the next point. Each energy is then a single point from a fresh start, with its total moment held at a whole number. Where a closed shell on a slab had orbitals that polarise easily, or a narrow gap, a start with opposed moments was tried too, and a triplet if that won, if the gap was narrow or, in r²SCAN+rVV10, if one atom had filled and empty levels close together. A molecule with a small gap was tried at other total moments. Other methods began from r²SCAN+rVV10's moments, and on a slab kept an open shell's total. The lowest state is given, and that search can miss a lower one. The values in HSE06-D3(BJ), rev-vdW-DF2 and RPBE are such single points on r²SCAN+rVV10's structures, and not those methods' own minima or saddles. RPBE has no dispersion term, so can put a state that dispersion binds, as it does a large adsorbed molecule, far too high. Short launches in RPBE start each run, seed its spins, and print the charges of r²SCAN+rVV10's orbitals, which they then hold still. Their energies and forces, of which VASP can warn, aren't used. HSE06's exact exchange is on VASP's coarser grid (PRECFOCK = Fast), which by an estimate puts about 1% of such cases off by 0.02 to 0.05 eV, or over 10% of a small value.", "search": "Paths were searched with the potential PET-MAD (PET-MAD-S 1.6, learned from r²SCAN without spin), with D3(BJ) added. From 1 choice of reacting atoms it relaxed 95 poses with the bonds half made, tried to climb from 1 of them to saddles, and drove the bonds from 10 other starts, and found 7 paths, repeats included. 3 of the lowest paths were then tried in DFT. The record gives the lowest, preferring those without side reactions. Each saddle has a negative curvature in DFT, and was followed down on both sides. A lower path, or another reaction altogether, may exist. Beside those counts, a second search from 21 new starts, with another learned potential, offered DFT two further paths. The path that is given came from it. The lowest product was also sought by a second search, from new starts.", "zero_point_terms": "They are harmonic, from the vibrations of 14 atoms at and around the reacting bonds, with all the others held. DFT's are from central differences of 0.03 Å, which soften the turning of an X–H, so that a free H₂'s or HF's reads up to about 200i cm⁻¹. "}, "known_errors": ["This sort of step hasn't been checked against measurements. Where 17 saddles from the same search were set against experiments, mostly for small molecules on silicon and metals, r²SCAN+rVV10's energy from the gas was off by 0.38 eV on average (70% of their mean size), and too low in 16. These checks, and any counts of repeated searches, are from calculations in our DFT code, another code. The quickest 26 of 28 steps that were searched afresh in both codes had the same sort of outcome, though in one a search found only a part of the path. Their r²SCAN+rVV10 barriers and other energies differed by a mean 0.018 eV (under 2%), and by at most 0.05 eV but for two reaction energies (0.13 and 0.28 eV), whose searches probably found different products. The other 2 weren't compared.", "In a random 44 steps with a whole barrier, a harder search from another seed moved that by a mean 0.04 eV (3%), and lowered no highest saddle by over 0.05 eV, but in two it found only a barrier 0.3 or 0.5 eV (5 or 48%) higher. Of eight with a partial or stray path, it lowered one by 1.05 eV (75% of those barriers' mean). Of 11 with no barrier, it gave a saddle in one. ", "Energies are electronic ones, extrapolated to no smearing, with no zero-point, thermal or entropy terms and no spin–orbit coupling. They hold for this slab and coverage, and the slab's size wasn't varied for this case.", "A surface that earlier steps prepared may not be in its lowest form. "], "doubts": ["Some of these results are doubtful; see the notes after them."], "reacting_bonds": {"mechanism_searched": "The reacting Ga atom and its Cl are drawn away from every atom that holds them. They may rest on others before they desorb.", "site_and_mechanism": "directly", "bonds_to_break": ["Ga85–N79", "Ga85–N81", "Ga85–N91"]}, "outcome": "One saddle was found on the path. The step's largest rise is from the surface before the step to the products apart. The group first moves to another site (Ga85–N92 and Ga85–N95 formed), so the saddles are those of that move, and not of its leaving.", "values": [{"quantity": "barrier, for a move to another site", "definition": "The energy of the saddle less that of the surface before the step.", "eV": {"r²SCAN+rVV10": 3.61, "HSE06-D3(BJ)": 3.78, "rev-vdW-DF2": 3.3, "RPBE": 2.91}, "agreement": "The slab's 3 methods with dispersion span 0.48 eV, or 13% of r²SCAN+rVV10's value.", "zero_point_term_to_add_eV": {"r²SCAN+rVV10": -0.08}}, {"quantity": "reverse barrier, for a move to another site", "definition": "The energy of the saddle less that of the path's end.", "eV": {"r²SCAN+rVV10": 0.1, "HSE06-D3(BJ)": 0.12, "rev-vdW-DF2": 0.1, "RPBE": 0.19}, "agreement": "The slab's 3 methods with dispersion span 0.02 eV.", "zero_point_term_to_add_eV": {"r²SCAN+rVV10": -0.02}}, {"quantity": "largest rise", "definition": "Each method's own largest rise from one state to a later one, between the reactants and the products, among the states that it calculated. In r²SCAN+rVV10 it's from the surface before the step to the products apart.", "eV": {"r²SCAN+rVV10": 6.64, "HSE06-D3(BJ)": 7.21, "rev-vdW-DF2": 5.93, "RPBE": 4.91}, "agreement": "The slab's 3 methods with dispersion span 1.28 eV, or 19% of r²SCAN+rVV10's value.", "zero_point_term_to_add_eV": {"r²SCAN+rVV10": -0.12}}, {"quantity": "reaction energy", "definition": "The energy of the products apart less that of the surface before the step. It's negative where the step releases energy. The surface after is the lowest of 2 relaxed forms.", "eV": {"r²SCAN+rVV10": 6.64, "HSE06-D3(BJ)": 7.21, "rev-vdW-DF2": 5.93, "RPBE": 4.91}, "agreement": "The slab's 3 methods with dispersion agree on the sign, and span 1.28 eV, or 19% of r²SCAN+rVV10's value. RPBE, without dispersion, has the same sign as r²SCAN+rVV10.", "zero_point_term_to_add_eV": {"r²SCAN+rVV10": -0.12}}, {"quantity": "reaction energy before anything leaves, for a move to another site", "definition": "The energy of the path's end less that of the surface before the step.", "eV": {"r²SCAN+rVV10": 3.51, "HSE06-D3(BJ)": 3.66, "rev-vdW-DF2": 3.19, "RPBE": 2.72}, "agreement": "The slab's 3 methods with dispersion agree on the sign, and span 0.47 eV, or 13% of r²SCAN+rVV10's value. RPBE, without dispersion, has the same sign as r²SCAN+rVV10.", "zero_point_term_to_add_eV": {"r²SCAN+rVV10": -0.06}}, {"quantity": "desorption energy of what leaves", "definition": "The energy of the products apart less that of the path's end. It includes the surface's relaxation afterwards, and no barrier to it was searched for.", "eV": {"r²SCAN+rVV10": 3.13, "HSE06-D3(BJ)": 3.55, "rev-vdW-DF2": 2.74, "RPBE": 2.19}, "agreement": "The slab's 3 methods with dispersion agree on the sign, and span 0.81 eV, or 26% of r²SCAN+rVV10's value. RPBE, without dispersion, has the same sign as r²SCAN+rVV10.", "zero_point_term_to_add_eV": {"r²SCAN+rVV10": -0.06}}], "notes": ["Where two minima follow each other on the path, the saddle between them wasn't located. They can differ in conformation or in bonding.", "A separate search over sites and conformers found no product of this equation alone that lies more than 0.05 eV below this path's.", "No rate is given, since the barrier or the vibrations that were calculated don't support one."], "states": {"about": "All of these are r²SCAN+rVV10's, unless a key names another method. An atom's number is its place in the cell, and a bonded neighbour is any atom within about 1.3 times the sum of the covalent radii, which at a saddle can be a mere contact. Energies count from the surface before the step, with any arriving gas far away. An imaginary wavenumber is from DFT's curvature along a direction that the optimiser's model gave, so its size is roughly a lower limit. Stiff vibrations are the harmonic ones above 1300 cm⁻¹, of the atoms around the reacting bonds alone. An atom's moment is that within its Voronoi cell. A slab's gap and edges are those of the whole thin slab at its k-points, surface states and underside included, so they aren't the material's own. Where a molecule has no bound empty level, its LUMO is a state of its box. The dipole is the whole cell's, and is positive where its positive end is on top. Bader's charges are from VASP's smooth valence density, in basins that critic2 found, and in tests lay up to 0.23 e from those of our DFT code (about 6% of Si's, and 10% of H's). ", "in_order": [{"state": "the surface before the step", "is": "a minimum", "energy_eV": 0.0, "lengths_Å": {"Ga85–N79": 1.94, "Ga85–N81": 1.94, "Ga85–N91": 1.95}, "stiff_vibrations_per_cm": [3429], "bonded_neighbours_Å": {"N79": "Ga90 1.89, Ga85 1.94, Ga73 1.95, Ga61 1.97", "N81": "Ga87 1.89, Ga85 1.94, Ga75 1.95, Ga63 1.97", "Ga85": "N79 1.94, N81 1.94, N91 1.95, Cl97 2.17", "N91": "H98 1.02, Ga76 1.94, Ga74 1.94, Ga85 1.95"}, "bader_charges_e": {"N79": -1.59, "N81": -1.59, "Ga85": 1.64, "N91": -1.52}, "gap_eV": {"r²SCAN+rVV10": 1.99, "HSE06-D3(BJ)": 2.89}, "band_edges_from_the_vacuum_eV": {"r²SCAN+rVV10": {"highest_filled": -6.34, "lowest_empty": -4.35}, "HSE06-D3(BJ)": {"highest_filled": -6.82, "lowest_empty": -3.93}}, "dipole_e_Å": -0.26}, {"state": "the path's start", "is": "a minimum", "energy_eV": 0.0, "lengths_Å": {"Ga85–N79": 1.94, "Ga85–N81": 1.94, "Ga85–N91": 1.96}}, {"state": "intermediate 1", "is": "a minimum", "energy_eV": 1.58, "lengths_Å": {"Ga85–N79": 1.93, "Ga85–N81": 1.93, "Ga85–N91": 3.84}, "other_bonds_since_the_reactants": "Ga85–N92 and Ga86–N91 formed"}, {"state": "the saddle", "is": "a saddle", "energy_eV": 3.61, "lengths_Å": {"Ga85–N79": 2.11, "Ga85–N81": 3.66, "Ga85–N91": 5.14}, "stiff_vibrations_per_cm": [3470], "bonded_neighbours_Å": {"N79": "Ga90 1.89, Ga73 1.96, Ga61 2.04, Ga85 2.11", "N81": "Ga87 1.83, Ga75 1.88, Ga63 1.90", "Ga85": "N92 1.95, N79 2.11, N95 2.23, Cl97 2.12", "N91": "H98 1.02, Ga74 1.94, Ga76 1.95, Ga86 2.17"}, "bader_charges_e": {"N79": -1.57, "N81": -1.55, "Ga85": 1.57, "N91": -1.47}, "gap_eV": {"r²SCAN+rVV10": 1.67, "HSE06-D3(BJ)": 2.58}, "dipole_e_Å": 0.04, "other_bonds_since_the_reactants": "Ga85–N92, Ga85–N95 and Ga86–N91 formed"}, {"state": "intermediate 2", "is": "a minimum", "energy_eV": 3.61, "lengths_Å": {"Ga85–N79": 2.17, "Ga85–N81": 3.77, "Ga85–N91": 5.25}, "other_bonds_since_the_reactants": "Ga85–N92, Ga85–N95 and Ga86–N91 formed"}, {"state": "the path's end", "is": "a minimum", "energy_eV": 3.51, "lengths_Å": {"Ga85–N79": 3.25, "Ga85–N81": 4.47, "Ga85–N91": 4.85}, "stiff_vibrations_per_cm": [3481], "bonded_neighbours_Å": {"N79": "Ga90 1.84, Ga73 1.85, Ga61 1.92", "N81": "Ga87 1.83, Ga75 1.88, Ga63 1.91", "Ga85": "N92 1.89, N95 1.95, Cl97 2.11", "N91": "H98 1.02, Ga74 1.95, Ga76 1.95, Ga86 2.11"}, "bader_charges_e": {"N79": -1.54, "N81": -1.53, "Ga85": 1.51, "N91": -1.48}, "gap_eV": {"r²SCAN+rVV10": 1.53, "HSE06-D3(BJ)": 2.41}, "dipole_e_Å": 0.16, "other_bonds_since_the_reactants": "Ga85–N92, Ga85–N95 and Ga86–N91 formed"}, {"state": "the surface after the step", "is": "a minimum", "stiff_vibrations_per_cm": [3486], "bonded_neighbours_Å": {"N79": "Ga90 1.86, Ga73 1.90, Ga61 1.93", "N81": "Ga87 1.86, Ga75 1.90, Ga63 1.93", "N91": "H98 1.02, Ga74 1.96, Ga76 1.96, Ga86 2.07"}, "bader_charges_e": {"N79": -1.38, "N81": -1.38, "N91": -1.48}, "moments_muB": {"cell": 2.0, "N92": 0.89, "N79": 0.38, "N81": 0.38}, "gap_eV": {"r²SCAN+rVV10": 0.51, "HSE06-D3(BJ)": 1.06}, "band_edges_from_the_vacuum_eV": {"r²SCAN+rVV10": {"highest_filled": -5.53, "lowest_empty": -5.02}, "HSE06-D3(BJ)": {"highest_filled": -5.8, "lowest_empty": -4.74}}, "dipole_e_Å": 0.19, "other_bonds_since_the_reactants": "Ga86–N91 formed"}, {"state": "the leaving gas", "is": "a molecule of GaCl", "bonded_neighbours_Å": {"Ga85": "Cl97 2.21"}, "bader_charges_e": {"Ga85": 0.64}, "homo_lumo_gap_eV": {"r²SCAN+rVV10": 4.63, "HSE06-D3(BJ)": 5.14}}]}, "structures": {"about": "Positions in Å of the reacting groups and the atoms that hold them, with the vacuum along +z. The minima and saddles are r²SCAN+rVV10's. The slab is periodic in its plane, so two bonded atoms may be printed a cell apart.", "the path's start": "Ga61 -3.69 6.83 12.38; Ga63 -0.93 8.33 12.38; Ga73 -2.48 4.55 14.34; Ga74 -4.97 9.06 14.28; Ga75 0.33 6.07 14.34; Ga76 -2.10 10.61 14.27; N79 -3.39 6.27 14.25; N81 -0.62 7.77 14.25; Ga85 -2.30 7.56 15.20; Ga86 0.08 3.18 14.86; Ga87 0.40 9.22 14.90; Ga90 -5.16 6.20 14.90; N91 -3.23 9.28 15.10; N92 -0.77 4.75 15.10; N95 -3.57 3.23 15.14; Cl97 -2.09 7.17 17.32; H98 -3.36 9.52 16.09", "the saddle": "Ga61 -3.64 6.84 12.50; Ga63 -0.94 8.33 12.48; Ga73 -2.46 4.37 13.89; Ga74 -5.01 9.14 14.35; Ga75 0.25 6.11 14.37; Ga76 -2.14 10.70 14.37; N79 -3.36 6.04 14.35; N81 -0.63 7.77 14.27; Ga85 -2.49 5.17 16.06; Ga86 0.20 2.90 15.01; Ga87 0.32 9.20 14.90; Ga90 -5.16 6.21 14.89; N91 -3.70 10.12 15.39; N92 -0.86 4.62 15.14; N95 -3.50 3.37 15.22; Cl97 -3.14 5.88 17.94; H98 -3.47 9.66 16.26", "the path's end": "Ga61 -3.68 6.85 12.42; Ga63 -0.94 8.30 12.48; Ga73 -2.45 4.59 14.02; Ga74 -4.98 9.08 14.31; Ga75 0.28 6.09 14.42; Ga76 -2.10 10.67 14.35; N79 -3.40 6.17 14.20; N81 -0.60 7.74 14.26; Ga85 -2.19 4.19 16.47; Ga86 0.28 2.81 14.97; Ga87 0.35 9.17 14.90; Ga90 -5.11 6.22 14.87; N91 -3.66 10.08 15.35; N92 -0.79 4.50 15.23; N95 -3.44 3.30 15.27; Cl97 -2.46 4.48 18.53; H98 -3.44 9.62 16.23"}, "notes_on_the_results": {"doubts": ["Ga85–N91 parted between the path's start and intermediate 1, where no saddle was located, so the saddles given are those of other parts of the step.", "Ga85–N79 parted between intermediate 2 and the path's end, where no saddle was located, so the saddles given are those of other parts of the step.", "Intermediate 1 lies 1.57 eV above the path's start. No path up to it was converged, so a higher saddle may lie there.", "The total spin changes between the path's end and the products apart. The crossing between the spin states wasn't calculated, and may lie higher or slow the step."]}, "run_times": ["search for the lowest product with the learned potential PET-MAD and D3(BJ), 2 runs (98 atoms): 235 to 246 s each on 16 vCPUs (AMD EPYC).", "r²SCAN+rVV10 relaxation in VASP, with the learned potential PET-MAD choosing the steps, 3 runs (96 to 98 atoms): 570 to 1,059 s each on 16 vCPUs (AMD EPYC, Intel Xeon).", "r²SCAN+rVV10 single point in VASP, after a rough start in RPBE, 16 runs (96 to 98 atoms): 232 to 4,665 s each on 32 vCPUs (AMD EPYC, Intel Xeon).", "r²SCAN+rVV10 relaxation of a molecule in VASP, with the learned potential PET-MAD choosing the steps, 2 runs (2 atoms): 57 to 106 s each on 8 vCPUs (AMD EPYC).", "r²SCAN+rVV10 single point of a molecule in VASP, after a rough start in RPBE, 2 runs (2 atoms): 91 to 170 s each on 8 vCPUs (AMD EPYC).", "relaxations with the learned potential PET-MAD and D3(BJ) (98 atoms): 159 s on 8 vCPUs (AMD EPYC).", "search for the step's paths with the learned potential PET-MAD and D3(BJ) (98 atoms): 2,908 s on 16 vCPUs (AMD EPYC).", "starts for a second search with the learned potential PET-MAD and D3(BJ) (98 atoms): 128 s on 8 vCPUs (AMD EPYC).", "searches for saddles and their ends with a learned potential, and not DFT (98 atoms): 106 s on one shared H100.", "single points on a second search's paths with the learned potential PET-MAD and D3(BJ) (98 atoms): 57 s on 4 vCPUs (AMD EPYC).", "r²SCAN+rVV10 relaxation in VASP, with the learned potential PET-MAD choosing the steps, 7 runs (96 to 98 atoms): 467 to 2,225 s each on 32 vCPUs (AMD EPYC, Intel Xeon).", "r²SCAN+rVV10 search for saddles and their ends in VASP, with the learned potential PET-MAD choosing the steps (98 atoms): 8,829 s on 32 vCPUs (AMD EPYC).", "first guesses at the step's saddles with the learned potential PET-MAD and D3(BJ) (98 atoms): 111 s on 16 vCPUs (AMD EPYC).", "relaxations with a learned potential, and not DFT (96 atoms): 8 s on one shared H100.", "checks of the proposed structures with the learned potential PET-MAD and D3(BJ) (98 atoms): 35 s on 8 vCPUs (AMD EPYC).", "rev-vdW-DF2 single point of a molecule in VASP, after a rough start in RPBE (2 atoms): 59 s on 8 vCPUs (Intel Xeon).", "RPBE single point of a molecule in VASP, after a rough start in RPBE (2 atoms): 28 s on 8 vCPUs (Intel Xeon).", "HSE06-D3(BJ) single point of a molecule in VASP, after a rough start in RPBE (2 atoms): 36 s on 8 vCPUs (Intel Xeon).", "rev-vdW-DF2 single point in VASP, after a rough start in RPBE, 4 runs (96 to 98 atoms): 282 to 545 s each on 16 vCPUs (AMD EPYC, Intel Xeon).", "RPBE single point in VASP, after a rough start in RPBE, 4 runs (96 to 98 atoms): 236 to 554 s each on 16 vCPUs (AMD EPYC, Intel Xeon).", "HSE06-D3(BJ) single point in VASP, after a rough start in RPBE, 4 runs (96 to 98 atoms): 396 to 6,620 s each on 32 vCPUs (AMD EPYC, Intel Xeon).", "r²SCAN+rVV10 force constants by finite differences in VASP, 4 runs (96 to 98 atoms): 7,441 to 11,258 s each on 32 vCPUs (AMD EPYC).", "r²SCAN+rVV10 force constants by finite differences in VASP (2 atoms): 526 s on 8 vCPUs (Intel Xeon)."]}